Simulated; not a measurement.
{"step": "Ir(MeCp)(chd)* → Ir(cyclo[CH2CHCHCHCHCH])(MeCp)* + H*", "covered_by": "(MeCp)*, 2 in the cell, or 1.2 a nm²", "abbreviations": {"MeCp": "methylcyclopentadienyl, C6H7", "chd": "1,3-cyclohexadiene, C6H8"}, "face": "Ir(111)", "about": "Part of a network of reactions for the thermal atomic layer deposition of Ir on itself. The slab was cut from the crystal at rev-vdW-DF2's lattice (a = 3.859 Å), and is 11.1 Å thick, with its lowest 67% of atoms held. In rev-vdW-DF2's tests of this slab with Cl, CO and an adatom, a finer k-mesh than the energies' moved an energy of adsorption by up to 0.02 eV (1.0%), a wider cell (where the site was the same) by 0.05 eV (2.3%), and more held layers by 0.06 eV (2.9%), where the percentages are of those energies' mean size.", "method": "Plane-wave PAW DFT in our DFT code. rev-vdW-DF2 made the structures and vibrations, from starts that learned potentials proposed, and r²SCAN+rVV10, optB88-vdW and RPBE are single points on those structures. optB88-vdW is close kin to rev-vdW-DF2, so their agreement shows little. RPBE has no dispersion, so it binds large fragments too weakly, to the slab and to each other. A star marks what is adsorbed. Energies are electronic, with no zero-point energy unless they say so. PET-MAD ran with D3 dispersion. The slab is Ir150, with its lowest 100 atoms held, in a cell of 1.61 nm² by 32.5 Å, with a dipole correction. Its k-mesh is 2×2 shifted for structures and 3×3 shifted for energies, which are extrapolated from a Gaussian smearing of 0.2 eV. Each energy had a search for lower electronic states. rev-vdW-DF2's also tested for a magnet, and the other methods have spin only where it found one. In a bond or a structure the slab's atoms are marked (s) and the layer's (l), and z is from the slab's highest atom under the layer alone. Atoms count as bonded within 1.22 times the sum of their covalent radii plus 0.1 Å, and hollows of different stacking aren't told apart. Wavenumbers are with the slab held still, so by the reduced mass the stretch of a bond to one of its atoms is too low, by up to about half where that atom is much the lighter. The layer is held still too, so the stretch of a heavy atom's bond to one of its light atoms can be several times too low. The layer's copies are spectators, and whatever the equation names is added to them. Every structure has that same count, which stay whole on the slab but are arranged anew, and its energy is taken against the layer alone, as its own search arranged it, which needn't be the lowest way. What is added can squeeze the spectators into the rest of a small cell, which can cost more than on a wide face at this coverage. Only a metal atom that is added, bare or in a complex, may bond to spectators, and not if one of its ligands is their like. Any other bond to one counts as another species, and so as another step. Whether such a layer would form, or last at a process's temperature, isn't tested here. Each reactant and product is at its lowest found, in a cell of its own with the whole layer. But Ir(MeCp)(chd)* was sought by landing the free molecule, so a lower form may lie behind a barrier. A path may pass through such a form, and the values still count from the given one.", "the_layer_alone_in_rev-vdW-DF2": {"copies_by_their_bonds": {"C to 1 Ir (×5)": 2}}, "search": "The learned potential PET-MAD began 18 scans and 40 guesses with the bonds half made, tried tops in 64 further arrangements of the spectators, and refined the lowest. DFT tried 3 of its lowest paths, and a lower one may exist. Moves between sites, of the spectators too, are taken to be faster than the step.", "known_errors": ["Against 15 barriers of small molecules on Ru, Rh, Ir and NiAl, derived from measurements (three are those of functionals that match molecular beams, one of them RPBE), the mean absolute error was 0.41 eV (46% of the mean size) in rev-vdW-DF2, 0.50 (55%) in r²SCAN+rVV10, 0.35 (39%) in optB88-vdW and 0.16 (18%) in RPBE. On average rev-vdW-DF2 put the 7 from the gas 0.56 eV (77%) too low, the 5 splittings on the surface 0.29 eV (31%) too low and the 3 recombinations 0.28 eV (22%) too high. In rev-vdW-DF2, 29 differences between them of over 0.2 eV (0.87 on average) were 58% off, and 86% had the right sign. So rev-vdW-DF2 missed our pass mark (0.2 eV and 25%, with differences under 50% off and 85% right in sign). RPBE met it. Trends between faces are barely tested. No measured case had a halogen, a precursor or a large ligand, or was on Mo or a silicide.", "In all 26 whole reactions that were checked against tabulated enthalpies (of metal halides, carbonyls and RuO₄), all four methods put the way from the gaseous precursor to the film too far uphill, by a mean 1.6 to 1.9 eV a molecule (47% to 57% of the mean size). Their spread doesn't show this error, and how it's shared among the steps is unknown.", "That check is of clean faces. Among spectators only two values were checked, water's binding among O on Ru and CO's barrier to burning among O on Rh (with 0.44 of a layer, against the measured 0.5), and the mean absolute error was 0.18 eV (20% of the mean size) in rev-vdW-DF2, 0.33 (37%) in r²SCAN+rVV10, 0.18 (21%) in optB88-vdW and 0.27 (30%) in RPBE. These are too few for a pass.", "A lower arrangement may exist. A fragment that is no step's reactant has seldom had such a start.", "Of 161 random states and tops on covered faces, a search twice as long from another seed found one lower by over 0.1 eV for 29 (18%), by 1.12 eV at most, and only a higher one for 25. It found one for 1 of the 2 that had none.", "In 14 random cases with no spin in the narrower cells, VASP's r²SCAN+rVV10 gave the saddles' heights over their two ends within 0.008 eV of this program's on average (1.0% of their mean size), and 0.04 eV at worst."], "outcome": "The top is a saddle that was converged on DFT's forces, with a negative curvature along its mode. DFT relaxations from its two sides gave the structures before and after it. Those could stop at 0.05 eV/Å, so either may be a shelf and no true minimum.", "top_above_the_reactants_eV": {"covered": {"rev-vdW-DF2": 0.51, "r²SCAN+rVV10": 0.4, "optB88-vdW": 0.65, "RPBE": 0.98, "range": "0.58 eV, 91% of their mean size (0.25 eV without RPBE)"}, "clean": {"rev-vdW-DF2": 0.49, "r²SCAN+rVV10": 0.63, "optB88-vdW": 0.49, "RPBE": 0.03}}, "top_above_the_free_molecule_eV": {"covered": {"rev-vdW-DF2": -0.37, "r²SCAN+rVV10": -0.69, "optB88-vdW": -0.48, "RPBE": 1.39, "range": "2.08 eV, 284% of their mean size (0.32 eV without RPBE)", "signs": "differ, but only by RPBE's"}, "clean": {"rev-vdW-DF2": -0.69, "r²SCAN+rVV10": -0.94, "optB88-vdW": -0.78, "RPBE": 0.57}}, "rise_of_the_top_from_the_clean_face_eV": {"rev-vdW-DF2": 0.32, "r²SCAN+rVV10": 0.25, "optB88-vdW": 0.29, "RPBE": 0.83, "range": "0.58 eV, 137% of their mean size (0.07 eV without RPBE)", "signs": "agree"}, "rates": {"about": "By transition-state theory, at kT/h over the highest in free energy of the top and the two sides, with no tunnelling, diffusion or count of equivalent paths. Where two fragments meet, a constant is per site, and is to be multiplied by both coverages. The adsorbate's atoms vibrate harmonically on a rigid slab, with imaginary modes and those under 50 cm⁻¹ raised to that, which understates the entropy of what is loosely bound. They leave out the layer's own vibrations and the entropy of its arrangements. The products apart have no energy here, so no rise to them is counted.", "°C": [200, 300, 400], "forward": {"rev-vdW-DF2_zero_point_change_to_the_top_eV": -0.15, "rev-vdW-DF2_prefactor_over_the_top_at_300_°C_per_s": "8.7e+11", "log10_rate_constant_per_s": {"rev-vdW-DF2": [8.1, 8.8, 9.3], "r²SCAN+rVV10": [9.2, 9.7, 10.1], "optB88-vdW": [6.6, 7.5, 8.2], "RPBE": [3.0, 4.6, 5.7], "range": [6.2, 5.1, 4.4], "range_without_RPBE": [2.6, 2.2, 1.9]}}, "from_the_gas": {"about": "Of an ideal gas that is trapped at every collision, and then either leaves or takes this step, on 15 sites a nm². It assumes a free way to where the path begins, which may be a ready hole in the layer, so the real chance may be orders of magnitude lower.", "collisions_per_site_and_s_at_10_Pa": [4300.0, 3900.0, 3600.0], "log10_chance_per_collision_if_the_way_in_is_free": {"rev-vdW-DF2": [-0.6, -1.3, -1.8], "r²SCAN+rVV10": [0.0, 0.0, -0.1], "optB88-vdW": [-0.1, -0.5, -1.0], "RPBE": [-19.3, -16.8, -15.0], "range": [19.3, 16.8, 14.9], "range_without_RPBE": [0.6, 1.3, 1.7]}}}, "in_rev-vdW-DF2": {"apart": {"Ir(MeCp)(chd)*": "no bond to the slab", "H*": "H to 1 Ir"}, "along_the_path": {"before": {"eV_against_the_top_on_the_structures_mesh": -0.52, "parting_C21–H22_Å": 1.13, "bonded": "no bond to the slab"}, "top": {"eV_against_the_top_on_the_structures_mesh": 0.0, "parting_C21–H22_Å": 1.54, "bonded": "C to 1 Ir; H to 1 Ir"}, "after": {"eV_against_the_top_on_the_structures_mesh": -0.43, "parting_C21–H22_Å": 2.46, "bonded": "C to 1 Ir; H to 3 Ir"}}, "at_the_top": {"bonds_to_the_slab_Å": {"C21–Ir(s)": [2.33], "H22–Ir(s)": [1.65]}, "own_bonds_Å": {"Ir1–C6": 2.21, "C2–C6": 1.5, "Ir1–C7": 2.19, "C6–C7": 1.45, "Ir1–C9": 2.2, "C7–C9": 1.44, "Ir1–C11": 2.28, "C9–C11": 1.43, "Ir1–C13": 2.27, "C6–C13": 1.44, "C11–C13": 1.43, "Ir1–C15": 2.13, "Ir1–C17": 2.12, "C15–C17": 1.43, "Ir1–C19": 2.14, "C17–C19": 1.45, "C19–C21": 1.51, "C21–C24": 1.52, "Ir1–C27": 2.14, "C15–C27": 1.45, "C24–C27": 1.52}, "bader_charge_e": 0.07, "bader_charges_e": {"Ir1": 0.52, "C2": 0.05, "C6": -0.09, "C7": -0.13, "C9": -0.12, "C11": -0.09, "C13": -0.1, "C15": -0.11, "C17": -0.11, "C19": -0.09, "C21": -0.09, "C24": 0.05, "C27": -0.08}, "work_function_eV": {"the_layer_alone": 4.43, "with_it": 3.9}, "wavenumbers_cm-1": "794i 22 34 44 50 55 102 111 150 173 188 208 257 295 319 353 358 392 417 435 478 539 564 576 578 601 616 637 782 804 810 818 831 839 854 874 884 891 892 901 932 957 979 1006 1012 1019 1026 1035 1039 1045 1081 1110 1171 1208 1211 1218 1247 1286 1320 1334 1352 1366 1372 1381 1383 1403 1435 1442 1453 1917 2813 2889 2903 2933 2990 3004 3017 3019 3072 3077 3084 3087 3129 3147", "to_the_nearest_spectators_Å": ["H4–H(l) 2.45", "C9–H(l) 2.63"], "structure_Å": "Ir1 0.00 0.00 4.26; C2 2.87 -1.39 5.16; H3 2.93 -0.92 6.15; H4 3.39 -0.74 4.44; H5 3.41 -2.35 5.21; C6 1.44 -1.60 4.75; C7 0.96 -1.77 3.40; H8 1.56 -1.74 2.49; C9 -0.46 -2.00 3.46; H10 -1.11 -2.14 2.60; C11 -0.84 -2.03 4.84; H12 -1.85 -2.19 5.21; C13 0.32 -1.78 5.63; H14 0.36 -1.72 6.72; C15 -0.03 1.92 5.18; H16 0.03 2.04 6.26; C17 -1.27 1.68 4.50; H18 -2.23 1.63 5.03; C19 -1.11 1.40 3.09; H20 -2.00 1.03 2.56; C21 -0.24 2.35 2.28; H22 0.12 1.20 1.31; H23 -0.77 3.30 2.13; C24 1.11 2.54 2.96; H25 1.33 3.62 3.06; H26 1.93 2.13 2.34; C27 1.11 1.83 4.30; H28 2.10 1.78 4.79; Ir(s) -0.19 2.10 -0.03; H(l) 4.19 -1.97 2.48; H(l) 0.01 -4.40 2.49"}}, "notes": ["Ir(MeCp)(chd)* is bound differently on the clean face (C to 1 Ir), so the two faces' values are of unlike states.", "In RPBE the reactant lies above the free molecule at this structure, so barriers and rates from that state mean little there."], "doubts": ["The barrier to getting through the layer from the gas has no estimate here, and may be what limits this step."], "run_times": ["a search for a fragment's layers with the learned potential PET-MAD (241 atoms): 2,875 s on 16 vCPUs (AMD EPYC).", "anneals by molecular dynamics, and relaxations with a learned potential, and not DFT (176 atoms): 143 s on one shared H100.", "relaxations with a learned potential, and not DFT (176 atoms): 1 s on one shared H100.", "rev-vdW-DF2 relaxation of a slab in our DFT code, 4 runs (176 atoms): 231 to 482 s each on 16 vCPUs (AMD EPYC).", "a run of our DFT code that needed more memory, 2 runs (176 atoms): 239 to 339 s each on 16 vCPUs (AMD EPYC).", "rev-vdW-DF2 single point on a slab in our DFT code, with a search for lower electronic states, 3 runs (176 to 204 atoms): 678 to 3,245 s each on 32 vCPUs (AMD EPYC, Intel Xeon).", "a search for a fragment's poses with the learned potential PET-MAD (178 atoms): 1,003 s on 16 vCPUs (AMD EPYC).", "a search for a step's saddles with the learned potential PET-MAD, 2 runs (178 to 204 atoms): 1,898 to 5,343 s each on 16 vCPUs (AMD EPYC, Intel Xeon).", "a search for a fragment's poses among spectators with the learned potential PET-MAD (204 atoms): 877 s on 16 vCPUs (AMD EPYC).", "rev-vdW-DF2 search for a saddle and its ends in our DFT code, with the learned potential PET-MAD choosing the steps (204 atoms): 10,108 s on 16 vCPUs (Intel Xeon).", "r²SCAN+rVV10 single point on a slab in our DFT code, with a search for lower electronic states (176 atoms): 937 s on 16 vCPUs (AMD EPYC).", "optB88-vdW single point on a slab in our DFT code, with a search for lower electronic states (176 atoms): 456 s on 16 vCPUs (AMD EPYC).", "RPBE single point on a slab in our DFT code, with a search for lower electronic states (176 atoms): 268 s on 16 vCPUs (AMD EPYC).", "rev-vdW-DF2 single point on a slab in our DFT code, with a search for lower electronic states (176 atoms): 311 s on 16 vCPUs (Intel Xeon).", "r²SCAN+rVV10 single point on a slab in our DFT code, with a search for lower electronic states (204 atoms): 1,493 s on 32 vCPUs (Intel Xeon).", "optB88-vdW single point on a slab in our DFT code, with a search for lower electronic states (204 atoms): 544 s on 32 vCPUs (Intel Xeon).", "RPBE single point on a slab in our DFT code, with a search for lower electronic states (204 atoms): 221 s on 32 vCPUs (Intel Xeon).", "rev-vdW-DF2 force constants of an adsorbate by finite differences in our DFT code, 5 runs (204 atoms): 1,840 to 4,620 s each on 16 vCPUs (AMD EPYC, Intel Xeon)."]}